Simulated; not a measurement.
{"formula": "Co2FeGe", "space_group": "Fm-3m", "property": "an error bar on a formation energy", "method": {"name": "BEEF-vdW's ensemble, starting from the crystal as relaxed in r²SCAN", "program": "VASP 6.6.1", "settings": {"compare": "elements"}, "run_in": "BEEF-vdW", "as_run": ["Energies in BEEF-vdW, by VASP. Each spread is one standard deviation over its ensemble of functionals, with the structures and densities held.", "The crystal was relaxed again in BEEF-vdW, from its ground state's magnetic order, and its volume grew by 3.6%."], "by_quantity": ["formation energy: BEEF-vdW, with its ensemble's spread"], "in_general": "The crystal, its elements and competing phases are relaxed in BEEF-vdW, which has an ensemble of variants (Wellendorff et al., 2012). All variants are GGAs with the same dispersion, so their spread misses shared errors. Of our 124 nonmagnetic compounds, 65% had a measured enthalpy within one spread. BEEF-vdW's formation enthalpies averaged 0.18 eV per atom too shallow for insulators, 0.12 for carbides, nitrides and borides, and about right for intermetallics. VASP gives the energies, their parts, forces and stresses, and ASE makes the ensemble's members from the parts. Our own scripts step the structures to their minima, take differences between phases, and work out the members' spread and shares."}, "notes": ["Energies in BEEF-vdW, by VASP. Each spread is one standard deviation over its ensemble of functionals, with the structures and densities held.", "It wasn't set against any competing phase.", "All the ensemble's functionals are GGAs, so its spread leaves out what a U or exact exchange would do to d or f electrons with moments. Our 124 test compounds had no moments."], "structure": {"cell": {"a": 5.703}, "sites": [["Co", "8c", 0.25, 0.25, 0.25], ["Fe", "4a", 0, 0, 0], ["Ge", "4b", 0.5, 0.5, 0.5]], "relaxed_in": "r²SCAN", "starting_structure": "a calculated one from the Materials Project"}, "values": {"formation_energy_in_BEEF-vdW_in_eV_per_atom": -0.154, "spread_of_the_formation_energy_over_BEEF-vdW's_ensemble_in_eV_per_atom": 0.098}, "notes_on_the_results": {"notes": ["The crystal was relaxed again in BEEF-vdW, from its ground state's magnetic order, and its volume grew by 3.6%.", "Formation energy: −0.154 eV per atom, with a spread of 0.098, from ferromagnetic hcp Co (space group P6_3/mmc), ferromagnetic bcc Fe (space group Im-3m) and Ge (space group Fd-3m)."], "on_the_method": {"uncertainty_of_the_calculation": {"formation energy": "0.1 eV per atom"}}}, "run_times": {"this_calculation": ["VASP, BEEF-vdW single point (4 atoms, 5×5×5 k-mesh, spin-polarised, light settings): 19 s on 16 vCPUs (Intel Xeon).", "The learned potential PET-OMat, finite-difference Hessian to precondition DFT's relaxation, 2 runs (4 atoms): 7 to 10 s each on 4 vCPUs.", "VASP, BEEF-vdW relaxation, 2 runs (4 atoms, spin-polarised, 3 steps): 2.4 min (432 k-points) and 3.5 min (13×13×13 k-mesh) on 16 vCPUs.", "VASP, BEEF-vdW single point with its error ensemble, 4 runs: from 20 s (2 atoms, 13×13×13 k-mesh) to 98 s (4 atoms, 13×13×13 k-mesh, spin-polarised) on 16 vCPUs (AMD EPYC), summing to 3.6 min.", "Together these used 2.6 vCPU-hours."]}}